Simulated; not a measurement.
{"formula": "C34H30N4O12", "space_group": "P-1", "property": "relaxed structure and formation energy", "method": {"name": "r²SCAN+rVV10", "program": "dft", "known_error": "On molecular and organic crystals with hydrogen in our tests, none with a Hubbard U, it put 14 formation energies 0.1 eV per atom below their measured enthalpies, and made volumes 5% too small, on average. Its competing phases and elements may have used any of our builds. Put on one zero, their energies agreed within 0.13 meV per atom in nine of ten, but about one magnetic run in fifty ended in another state."}, "notes": ["The hull is built from a list of measured and predicted phases of these elements, in the same method. Most of those were relaxed by a learned potential and then loosely by DFT, which in a few left the potential's cell as it was.", "The formation energy leaves out zero-point energy, which matters with so much hydrogen.", "The cohesive energy is relative to free atoms, and not to free molecules.", "An organic compound can lie far above the hull and still keep, since its bonds change only over high barriers.", "The groups are judged by their atoms' distances, and leave out bonds to metals.", "A label such as C1 counts that element's sites, in the structure's order.", "The formation energy is relative to graphite, H₂ molecules, O₂ molecules and N₂ molecules.", "Our list of phases has no other structure of this formula, so none was compared."], "caution": "Some of these results are doubtful; see the notes after them.", "values": {"formation_energy_eV_per_atom": -0.346, "energy_above_hull_meV_per_atom": 186, "cohesive_energy_eV_per_atom": 5.17, "band_gap_eV": 1.84, "gap_is_direct": false, "least_direct_gap_eV": 1.91, "density_g_per_cm3": 1.53, "volume_Å3_per_atom": 9.29, "magnetic_order": "none", "covalent_groups_of_non_metals_per_formula_unit": {"C10H6O8": 1, "C12H8N2": 2, "H2O": 4}, "dimensions_of_bonding": 0, "is_polar": false, "nearest_neighbours_Å": {"H–O": 0.97, "C–H": 1.08, "C–O": 1.22, "C–N": 1.34, "C–C": 1.37}, "neighbours": {"C1 and C4": "3 C at 1.39 to 1.50 Å", "C2 and C10": "2 O at 1.22 to 1.31 Å (125° apart) and 1 C at 1.49 to 1.50 Å", "C3, C5, C6, C7, C9, C13, C15, C16 and C17": "1 H at 1.08 Å and 2 C at 1.37 to 1.42 Å (C–C–C 120 to 121°)", "C8, C11, C12 and C14": "1 N at 1.34 Å and 2 C at 1.42 to 1.44 Å", "H1, H3, H4, H5, H7, H8, H12, H13 and H15": "1 C at 1.08 Å", "H2 and H9": "1 O at 0.97 to 0.98 Å, facing 1 O at 1.79 to 1.84 Å (O–H···O 160 to 175°)", "H6": "1 O at 1.04 Å, facing 1 N at 1.57 Å (O–H···N 167°)", "H10": "1 O at 0.99 Å, facing 1 O at 1.65 Å (O–H···O 175°)", "H11": "1 O at 0.99 Å, facing 1 N at 1.84 Å (O–H···N 170°)", "H14": "2 O at 1.06 and 1.41 Å (174° apart)", "O1 and O3": "1 C at 1.22 to 1.23 Å", "O2 and O6": "1 H at 1.04 to 1.06 Å and 1 C at 1.30 to 1.31 Å", "O4": "2 H at 0.97 and 0.98 Å (105° apart)", "O5": "3 H (2 at 0.99 and 1 at 1.41 Å)", "N1 and N2": "2 C at 1.34 Å (118 to 119° apart)"}, "lowest_mixture_of_other_formulas": [{"formula": "C", "share_of_atoms": 0.406}, {"formula": "(NH4)2CO3·H2O", "space_group": "Pnma", "share_of_atoms": 0.319, "formation_energy_eV_per_atom": -0.855, "structure_is_from": "OQMD"}, {"formula": "H2O", "space_group": "R-3", "share_of_atoms": 0.188, "formation_energy_eV_per_atom": -1.067, "structure_is_from": "the Materials Project"}, {"formula": "NH3·H2O", "space_group": "Pbca", "share_of_atoms": 0.087, "formation_energy_eV_per_atom": -0.675}], "energy_above_that_mixture_meV_per_atom": 186}, "structure": {"cell": {"a": 6.824, "b": 10.149, "c": 11.477, "alpha": 86.27, "beta": 76.83, "gamma": 73.76}, "sites": [["C", "2i", 0.0327, 0.0606, 0.387], ["C", "2i", 0.0602, 0.1213, 0.2644], ["C", "2i", 0.0868, 0.0328, 0.5881], ["C", "2i", 0.121, 0.0937, 0.4762], ["C", "2i", 0.1118, 0.6773, 0.1928], ["C", "2i", 0.1299, 0.5411, 0.1806], ["C", "2i", 0.1667, 0.7592, 0.0923], ["C", "2i", 0.2073, 0.4798, 0.0657], ["C", "2i", 0.2435, 0.7031, 0.9805], ["C", "2i", 0.2506, 0.1938, 0.4584], ["C", "2i", 0.2668, 0.562, 0.9637], ["C", "2i", 0.3032, 0.2905, 0.9433], ["C", "2i", 0.3283, 0.149, 0.9274], ["C", "2i", 0.363, 0.3732, 0.8418], ["C", "2i", 0.4105, 0.0924, 0.8159], ["C", "2i", 0.4464, 0.3109, 0.7276], ["C", "2i", 0.4696, 0.1739, 0.7157], ["H", "2i", 0.0538, 0.7235, 0.2808], ["H", "2i", 0.0999, 0.6133, 0.4882], ["H", "2i", 0.0868, 0.4785, 0.2571], ["H", "2i", 0.1555, 0.0551, 0.6583], ["H", "2i", 0.1449, 0.8676, 0.1057], ["H", "2i", 0.1681, 0.2644, 0.1694], ["H", "2i", 0.277, 0.0896, 0.0045], ["H", "2i", 0.283, 0.7648, 0.9026], ["H", "2i", 0.2551, 0.4695, 0.489], ["H", "2i", 0.3209, 0.6331, 0.5928], ["H", "2i", 0.3709, 0.6192, 0.723], ["H", "2i", 0.4296, 0.9844, 0.8023], ["H", "2i", 0.496, 0.373, 0.6523], ["H", "2i", 0.4783, 0.7758, 0.6168], ["H", "2i", 0.4661, 0.8745, 0.3713], ["O", "2i", 0.0111, 0.0768, 0.1824], ["O", "2i", 0.1441, 0.2244, 0.2556], ["O", "2i", 0.1745, 0.3098, 0.5015], ["O", "2i", 0.2461, 0.5671, 0.4882], ["O", "2i", 0.3589, 0.6811, 0.6534], ["O", "2i", 0.4439, 0.1455, 0.4034], ["N", "2i", 0.2253, 0.3465, 0.0522], ["N", "2i", 0.3426, 0.5069, 0.8541]], "relaxed_in": "r²SCAN+rVV10", "before_relaxation": {"source": "a measured one from the Crystallography Open Database", "space_group": "P-1", "cell": {"a": 7.084, "b": 10.221, "c": 11.829, "alpha": 85.52, "beta": 76.42, "gamma": 74.67}, "sites": [["C", "2i", 0.0369, 0.0564, 0.3883], ["C", "2i", 0.0682, 0.1124, 0.2665], ["C", "2i", 0.0794, 0.0359, 0.584], ["C", "2i", 0.1189, 0.0928, 0.4738], ["C", "2i", 0.1233, 0.6704, 0.1804], ["C", "2i", 0.14, 0.5366, 0.1713], ["C", "2i", 0.174, 0.7514, 0.0818], ["C", "2i", 0.2138, 0.4757, 0.0601], ["C", "2i", 0.2435, 0.6968, 0.976], ["C", "2i", 0.2453, 0.1924, 0.4552], ["C", "2i", 0.2672, 0.5567, 0.9602], ["C", "2i", 0.3029, 0.2884, 0.9444], ["C", "2i", 0.3247, 0.1483, 0.9301], ["C", "2i", 0.3579, 0.3694, 0.8452], ["C", "2i", 0.4008, 0.0934, 0.8237], ["C", "2i", 0.4355, 0.307, 0.7347], ["C", "2i", 0.4572, 0.173, 0.7254], ["H", "2i", 0.082, 0.706, 0.254], ["H", "2i", 0.106, 0.614, 0.494], ["H", "2i", 0.111, 0.477, 0.237], ["H", "2i", 0.135, 0.0559, 0.6397], ["H", "2i", 0.158, 0.852, 0.089], ["H", "2i", 0.166, 0.253, 0.173], ["H", "2i", 0.276, 0.092, 0.003], ["H", "2i", 0.282, 0.752, 0.907], ["H", "2i", 0.296, 0.446, 0.477], ["H", "2i", 0.313, 0.631, 0.577], ["H", "2i", 0.371, 0.624, 0.713], ["H", "2i", 0.413, 0.996, 0.811], ["H", "2i", 0.48, 0.361, 0.672], ["H", "2i", 0.49, 0.769, 0.621], ["H", "2i", 0.492, 0.867, 0.346], ["O", "2i", 0.0239, 0.0654, 0.1893], ["O", "2i", 0.1444, 0.2171, 0.254], ["O", "2i", 0.1768, 0.3062, 0.4931], ["O", "2i", 0.2396, 0.572, 0.4907], ["O", "2i", 0.3733, 0.6763, 0.6487], ["O", "2i", 0.4312, 0.1452, 0.402], ["N", "2i", 0.2301, 0.3423, 0.0507], ["N", "2i", 0.3382, 0.5031, 0.8536]]}}, "measured": ["Measured at an unlisted temperature: a = 7.084 Å, b = 10.221 Å, c = 11.829 Å, α = 85.52°, β = 76.42° and γ = 74.67° (Arora and Pedireddi, The Journal of organic chemistry, 2003; COD 4029818). The relaxed volume is 7.4% smaller. In the measured cell, the relaxed fractional coordinates put every atom but H within 0.17 Å of its measured place, and every H within 0.37 Å. A measured place of H is often rough, above all where it was found with X-rays, which hardly see H and put it too near the atom that it is bonded to."], "notes_on_the_results": {"notes": ["DFT reaches this structure both by itself and after a learned potential has taken the relaxation's first steps. No distortion of lower symmetry was looked for, except any that an order of spins or orbitals brings, so the crystal may be unstable against one.", "Its volume ends 7% smaller than in the measured structure from which it began. The calculation leaves out thermal and zero-point expansion.", "The strongest bonds, judged by their lengths, form separate C₁₀H₁₀O₁₀, C₁₂H₈N₂ and H₂O groups, and the shortest contact between those is H–N at 1.57 Å. Between atoms other than H it is O–N at 2.59 Å.", "No moments survive from a start with parallel spins.", "The band gap is indirect, from the zone-boundary point k = (0.5, 0, 0.5) to Γ. The least direct gap lies at the zone-boundary point k = (0, 0.5, 0.5). Here k is in the reciprocal axes of the conventional cell.", "In our tests on crystals of molecules, so narrow a gap in r²SCAN+rVV10 was typically 25 to 40% narrower than HSE06's, which may itself be too narrow."]}, "run_times": {"relaxation_and_ground_state": ["The learned potential PET-MAD, first guess at the structure, which DFT may not use (80 atoms): 67 s on 4 vCPUs (AMD EPYC).", "r²SCAN+rVV10 single point, 2 runs (80 atoms, 16 k-points, spin-polarised): 15 to 51 s each on 16 vCPUs.", "r²SCAN+rVV10 relaxation, 4 runs (80 atoms): from 13 s (16 k-points, 2 steps) to 64 s (12 k-points, 14 steps) on 16 vCPUs, summing to 2.2 min.", "r²SCAN+rVV10 single point with band energies, 2 runs (80 atoms, 16 k-points): 18 s (bands at 51 k-points) and 24 s (bands at 80 k-points) on 16 vCPUs (AMD EPYC).", "Together these used 68 vCPU-minutes."]}}